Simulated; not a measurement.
{"formula": "Ba3Mn2HfO9", "space_group": "P6_3/mmc", "property": "effective masses", "method": {"name": "r²SCAN+U without spin–orbit coupling or phonons, as the bare bands' conductivity masses, averaged over each edge's carriers at 300 K", "program": "The DFT code and BoltzTraP2 26.3.1"}, "notes": ["A carrier's mass is the harmonic mean over directions.", "The distance to the next band is the least at one k-point, among the states within 0.1 eV of the edge.", "The moments are held in their order, which a real crystal may have lost at 300 K. Another order, even of nearly the same energy, can halve or double a heavy mass.", "These masses can depend strongly on the U, and with the same U two codes differed by a quarter in one of our tests. Real carriers in such a crystal may hop as small polarons, which are left out.", "Coordinates of k are in the reciprocal axes of the conventional cell.", "The remaining notes are on the crystal's structure and ground state.", "In our tests on oxides, the gap in r²SCAN with a U missed measured ones by 0.5 eV on average, and was about as often too wide as too narrow.", "r²SCAN+U can choose the wrong magnetic order, or give one to a crystal that really has none."], "caution": "Some of these results are doubtful; see the notes after them.", "structure": {"cell": {"a": 5.73, "c": 14.01}, "sites": [["Ba", "2b", 0, 0, 0.25], ["Ba", "4f", "1/3", "2/3", 0.0947], ["Mn", "4f", "1/3", "2/3", 0.6588], ["Hf", "2a", 0, 0, 0], ["O", "6h", 0.522, 0.044, 0.25], ["O", "12k", 0.172, 0.344, 0.5845]], "relaxed_in": "r²SCAN+U (U = 1.7 eV on Mn)", "starting_structure": "a guess, made by putting other elements into another crystal's structure, and relaxing or resizing it with learned potentials"}, "values": {"electron_mass_mₑ": 38, "electron_masses_by_direction_mₑ": {"in the ab plane": 44, "along c": 29}, "electron_density_of_states_mass_mₑ": 30, "effective_density_of_conduction_states_at_300_K_per_cm3": 4.2e+21, "conduction_bottom_at": "near k = (0.16, 0.16, 0)", "distance_to_the_next_conduction_band_of_its_spin_eV": 0.0, "hole_mass_mₑ": 2.2, "hole_masses_by_direction_mₑ": {"in the ab plane": 2.0, "along c": 2.9}, "hole_density_of_states_mass_mₑ": 2.0, "effective_density_of_valence_states_at_300_K_per_cm3": 7.2e+19, "valence_top_at": "Γ", "distance_to_the_next_valence_band_of_its_spin_eV": 0.0}, "ground_state": {"method": "r²SCAN+U", "program": "dft", "energy_above_hull_meV_per_atom": 3, "magnetic_order": "antiferromagnetic"}, "notes_on_the_results": {"notes": ["HSE06 puts the conduction bottom at Γ, so the electrons' masses may differ from these.", "A check of the slopes at some points suggests that the interpolation makes the electrons about 12% too heavy."], "on_the_method": {"known_error": "We have no test on magnets or on bands as narrow as its electrons', whose masses depend strongly on the functional and the U, and whose real carriers often hop as small polarons."}}, "run_times": {"this_property": ["r²SCAN+U single point with band energies, 7 runs (30 atoms, 147 k-points, spin-polarised): from 22 s (bands at 3 k-points) to 4.1 min (bands at 320 k-points) on 16 vCPUs (AMD EPYC), summing to 11 min.", "BoltzTraP2, band interpolation and Boltzmann transport (30 atoms, 32 bands, 63 irreducible k-points): 16 s on 4 vCPUs (AMD EPYC).", "Together these used 2.9 vCPU-hours."]}}